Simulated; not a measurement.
{"material": "amorphous SiO₂/largely crystalline HfO₂ with an oxide layer of 50% Lu and 50% Nb", "family": "dipole layers between amorphous silica and largely crystalline hafnia", "design": {"dopant": "Nb", "codopant": "Lu", "share": 50}, "added_cations_1e14_per_cm2": {"Lu": 3.63, "Nb": 3.63}, "method": "Learned potentials made this structure. NEP89 quenched the two films, and PET-MAD relaxed them, and then, with every mass set to 25 u, melted the middle of the stack at 5000 K, held it at 3200 K for 4.5 ps, cooled it to 1400 K in 9 ps and then to 100 K, and relaxed it. r²SCAN at 500 eV (PAW, Γ point, dipole correction) then relaxed it for up to 12 steps, towards 0.12 eV/Å. Atoms tagged 0 stayed where the potentials put them, and those tagged 2 moved as one body. The undoped stacks' and crystalline oxides' values were calculated beforehand in the DFT code, with the same PAW files. A threshold shift is the vacuum step of a blank, which is the same stack with a layer of HfO₂, less this stack's.", "check_against_measurements": "This method missed its check: for six elements, differences between mean shifts were 0.32 V off, where 0.25 was allowed and predicting no change gives 0.44. That supports a large change's direction, and not its size. The other quantities are unchecked. No measured shift was compared for Lu. No measured shift was compared for Nb.", "limits": "There is no silicon channel, gate metal or fixed charge, and the layer was put at the interface by hand. The potentials have no explicit long-range electrostatics. PET-MAD's energies favour large dipoles more than r²SCAN's do, so it probably exaggerates differences between layers. The slab's free faces can set its gap. The melt's height is fixed by an assumed volume for each oxide, which the added thickness mostly repeats.", "note": "This is one small glass. Its step scatters from glass to glass by 0.6 to 1.2 V, depending on the layer, so only the mean of many is a prediction. A state's shares are as the DFT code divides it among the atoms, and another division would give other shares.", "zero_of_the_shifts": "The blank only adds HfO₂ to HfO₂, which should shift nothing, yet its vacuum step lies 0.26 ± 0.05 V from that of the stack with no layer, for an unknown cause. So the zero of these shifts is unsure by about that much, and those from the blank were mostly more negative than the measured ones.", "threshold_shift_of_all_cells_V": {"mean": 0.104, "standard_error": 0.074, "cells": 128, "mean_from_the_stack_with_no_layer": 0.369}, "r2SCAN": {"vacuum_step_hafnia_less_silica_eV": -0.82, "slab_gap_eV": 3.238, "highest_filled_state_shares": {"O": 0.86, "Si": 0.0, "Hf": 0.0, "Lu": 0.13, "Nb": 0.0}, "lowest_empty_state_shares": {"O": 0.32, "Si": 0.0, "Hf": 0.05, "Lu": 0.04, "Nb": 0.6}, "threshold_shift_V": -0.568, "largest_force_left_eV_per_angstrom": 0.217, "dopants": {"Lu": {"effective_coordination_number": 4.39, "oxygen_bond_angstrom": 2.15, "share_of_its_oxygens_on_Si": 0.07, "share_of_its_oxygens_on_Hf": 0.47}, "Nb": {"effective_coordination_number": 4.63, "oxygen_bond_angstrom": 1.921, "share_of_its_oxygens_on_Si": 0.05, "share_of_its_oxygens_on_Hf": 0.65}}, "Si_O_Si_bridges": 47, "oxygens_on_one_Si": 2, "O_O_bonds": 0}, "structure_from_the_learned_potentials": {"cell_angstrom": [10.5, 10.5, 29.0], "elements": "O O O Si O O Si Si O O O O O O Si O O Si Si O O O Si O O Si Si Si Si O O O Si Si O O O O O O O O O Si O Si O O O O O O Si Si Si O Si O Si O Si O O Si O Si Si O O O O O O O Hf O O O Hf O O O Hf O O O O Hf Hf Hf O Hf Hf Hf O Hf Hf O Hf O Hf Hf O O O Hf Hf O O O O O Hf O O O Hf O O O Hf Hf O Hf O Hf Hf O O O O O O O O O Hf O O O O O O O O O O O O O Lu Lu O O O Nb O O O Lu O O Lu Nb Nb O O Nb", "tags": "001010111011001110000110000011110101011110001100110011000111111100001100212122211211121222112121112111212212211112122212222121111112221122221212111111111111111111111111", "positions_angstrom": [[1.993, 1.491, 8.608], [4.124, 2.274, 7.212], [1.724, 9.46, 11.952], [9.264, 4.665, 5.687], [8.613, 9.014, 9.798], [5.684, 2.677, 5.18], [4.758, 10.141, 9.247], [3.821, 4.168, 10.846], [8.069, 1.07, 9.873], [8.797, 4.752, 7.242], [7.338, 8.515, 11.986], [1.068, 5.767, 9.447], [2.145, 7.383, 7.672], [10.11, 0.345, 8.364], [6.413, 5.49, 10.176], [9.914, 8.365, 12.418], [3.54, 3.579, 9.387], [0.971, 0.713, 7.601], [4.201, 2.12, 5.606], [4.209, 0.537, 5.244], [8.827, 8.846, 5.697], [4.524, 3.024, 11.77], [8.672, 10.397, 8.936], [0.707, 1.694, 6.318], [6.186, 9.282, 5.676], [2.077, 8.446, 6.439], [9.853, 7.606, 6.007], [4.667, 9.713, 6.064], [4.934, 1.498, 11.397], [4.011, 8.443, 12.587], [6.443, 1.299, 11.947], [6.576, 4.62, 8.81], [0.854, 7.152, 8.636], [8.832, 4.054, 11.026], [7.365, 2.613, 7.311], [4.892, 5.38, 10.718], [4.688, 10.034, 7.653], [3.519, 9.433, 10.025], [1.318, 6.823, 11.898], [0.659, 8.263, 9.842], [3.886, 0.514, 12.123], [10.065, 7.369, 7.633], [2.804, 2.816, 5.033], [7.881, 3.848, 8.229], [4.854, 1.184, 9.794], [7.992, 1.345, 11.473], [1.689, 9.894, 7.044], [1.978, 3.761, 7.31], [10.176, 4.822, 11.389], [6.802, 7.005, 9.828], [3.549, 8.567, 5.764], [7.71, 10.076, 7.7], [3.346, 9.535, 11.653], [1.114, 5.45, 11.061], [2.926, 2.761, 8.179], [8.186, 3.61, 5.014], [1.425, 3.113, 5.924], [6.063, 9.447, 9.86], [8.585, 9.245, 12.73], [0.35, 4.445, 14.0], [7.194, 8.452, 10.375], [8.678, 2.728, 11.915], [8.878, 0.219, 12.177], [0.734, 8.276, 11.467], [9.304, 6.249, 5.271], [7.235, 2.443, 5.689], [7.643, 9.903, 6.09], [7.726, 0.898, 5.398], [8.866, 3.574, 9.473], [2.389, 4.554, 11.457], [0.268, 4.088, 5.354], [0.856, 7.983, 5.455], [8.196, 4.841, 23.933], [8.941, 8.354, 20.252], [1.652, 3.088, 23.557], [9.734, 1.826, 16.301], [8.194, 1.341, 23.929], [0.181, 10.089, 22.172], [9.567, 8.338, 22.458], [4.035, 1.136, 20.303], [4.855, 1.537, 16.476], [0.179, 3.09, 22.17], [5.03, 8.265, 18.036], [9.169, 10.113, 18.35], [8.256, 9.468, 14.286], [2.904, 10.096, 21.974], [3.929, 8.33, 20.055], [1.653, 10.089, 23.56], [1.653, 6.587, 23.553], [6.904, 6.588, 23.561], [4.0, 4.916, 20.366], [2.827, 3.004, 19.908], [4.319, 8.341, 22.456], [2.591, 10.043, 19.796], [2.947, 8.341, 23.926], [7.923, 10.292, 19.905], [7.938, 6.414, 19.922], [6.606, 8.561, 16.742], [6.9, 3.088, 23.558], [1.512, 1.43, 19.853], [8.063, 3.17, 19.862], [0.037, 5.012, 18.291], [0.504, 1.34, 23.986], [1.797, 6.925, 15.176], [2.947, 4.838, 23.924], [9.567, 1.339, 22.458], [0.019, 1.18, 18.364], [5.756, 8.342, 23.986], [5.429, 3.088, 22.168], [2.896, 2.367, 15.018], [9.315, 1.32, 20.3], [9.695, 3.082, 18.548], [5.415, 1.151, 18.533], [2.906, 6.59, 21.97], [1.187, 6.776, 18.286], [5.432, 6.59, 22.171], [4.314, 1.338, 22.458], [0.506, 4.842, 23.983], [9.358, 4.892, 20.304], [8.155, 10.089, 21.975], [6.902, 10.089, 23.558], [9.565, 4.839, 22.458], [8.197, 8.339, 23.931], [5.357, 4.915, 18.748], [0.506, 8.336, 23.984], [2.539, 6.613, 19.848], [10.403, 8.359, 18.599], [3.819, 6.412, 18.274], [6.276, 6.852, 18.861], [1.586, 4.597, 19.625], [6.753, 4.749, 20.33], [8.154, 6.589, 21.975], [0.181, 6.588, 22.164], [5.755, 4.839, 23.983], [6.772, 1.578, 20.044], [3.853, 10.215, 18.03], [4.318, 4.839, 22.454], [5.753, 1.338, 23.984], [2.9, 3.084, 21.971], [2.946, 1.34, 23.934], [6.195, 9.748, 19.051], [8.151, 3.092, 21.974], [1.347, 8.359, 20.204], [5.433, 10.09, 22.165], [7.269, 1.556, 17.53], [1.718, 4.71, 16.79], [1.718, 1.922, 17.333], [4.838, 4.723, 16.766], [9.18, 6.565, 18.373], [9.65, 4.554, 16.454], [3.116, 8.358, 14.468], [10.307, 6.069, 14.992], [3.717, 5.136, 14.636], [2.475, 10.134, 15.272], [8.218, 6.735, 14.902], [3.022, 1.009, 16.318], [1.201, 9.936, 18.232], [7.502, 4.959, 11.256], [4.449, 3.009, 18.7], [4.91, 3.393, 15.175], [7.279, 4.062, 18.072], [9.87, 8.228, 16.51], [0.821, 3.171, 15.464], [8.158, 2.941, 16.627], [3.165, 5.868, 16.212], [7.067, 3.219, 15.196], [4.132, 7.696, 16.189], [8.162, 8.299, 15.776]]}, "structure_after_r2SCAN": {"cell_angstrom": [10.5, 10.5, 29.0], "elements": "O O O Si O O Si Si O O O O O O Si O O Si Si O O O Si O O Si Si Si Si O O O Si Si O O O O O O O O O Si O Si O O O O O O Si Si Si O Si O Si O Si O O Si O Si Si O O O O O O O Hf O O O Hf O O O Hf O O O O Hf Hf Hf O Hf Hf Hf O Hf Hf O Hf O Hf Hf O O O Hf Hf O O O O O Hf O O O Hf O O O Hf Hf O Hf O Hf Hf O O O O O O O O O Hf O O O O O O O O O O O O O Lu Lu O O O Nb O O O Lu O O Lu Nb Nb O O Nb", "tags": "001010111011001110000110000011110101011110001100110011000111111100001100212122211211121222112121112111212212211112122212222121111112221122221212111111111111111111111111", "positions_angstrom": [[1.993, 1.491, 8.608], [4.124, 2.274, 7.212], [1.86, 9.376, 11.958], [9.264, 4.665, 5.687], [8.636, 8.859, 9.716], [5.684, 2.677, 5.18], [4.787, 10.041, 9.242], [3.801, 4.045, 10.878], [8.181, 0.86, 10.064], [8.797, 4.752, 7.242], [7.345, 8.436, 11.966], [1.001, 5.748, 9.436], [2.145, 7.383, 7.672], [10.11, 0.345, 8.364], [6.43, 5.375, 10.256], [9.94, 8.437, 12.239], [3.548, 3.586, 9.371], [0.971, 0.713, 7.601], [4.201, 2.12, 5.606], [4.209, 0.537, 5.244], [8.827, 8.846, 5.697], [4.301, 2.782, 11.739], [8.699, 10.302, 8.952], [0.707, 1.694, 6.318], [6.186, 9.282, 5.676], [2.077, 8.446, 6.439], [9.853, 7.606, 6.007], [4.667, 9.713, 6.064], [4.939, 1.353, 11.384], [4.085, 8.033, 12.402], [6.441, 1.406, 11.978], [6.573, 4.563, 8.853], [0.854, 7.152, 8.636], [8.876, 3.942, 11.041], [7.365, 2.613, 7.311], [4.944, 5.195, 10.862], [4.688, 10.034, 7.653], [3.579, 9.295, 10.016], [1.324, 6.783, 11.899], [0.743, 8.265, 9.824], [4.155, 0.189, 12.172], [10.065, 7.369, 7.633], [2.804, 2.816, 5.033], [7.881, 3.848, 8.229], [4.875, 1.079, 9.788], [8.019, 1.24, 11.636], [1.689, 9.894, 7.044], [1.978, 3.761, 7.31], [10.207, 4.749, 11.455], [6.788, 6.891, 9.894], [3.549, 8.567, 5.764], [7.71, 10.076, 7.7], [3.473, 9.288, 11.663], [1.107, 5.42, 11.033], [2.926, 2.761, 8.179], [8.186, 3.61, 5.014], [1.425, 3.113, 5.924], [6.117, 9.358, 9.812], [8.576, 9.047, 12.831], [0.595, 3.119, 13.802], [7.224, 8.352, 10.358], [8.783, 2.616, 11.928], [8.647, 0.146, 12.626], [0.81, 8.273, 11.446], [9.304, 6.249, 5.271], [7.235, 2.443, 5.689], [7.643, 9.903, 6.09], [7.726, 0.898, 5.398], [8.877, 3.517, 9.467], [2.392, 4.555, 11.445], [0.268, 4.088, 5.354], [0.856, 7.983, 5.455], [8.313, 3.48, 23.681], [9.079, 7.0, 20.015], [1.768, 1.727, 23.305], [9.944, 0.519, 16.133], [8.31, -0.02, 23.676], [0.297, 8.728, 21.919], [9.683, 6.977, 22.206], [4.165, -0.214, 20.055], [5.108, 0.189, 16.308], [0.295, 1.729, 21.917], [5.244, 6.93, 17.753], [9.328, 8.755, 18.084], [8.398, 8.673, 14.377], [3.02, 8.735, 21.721], [4.082, 6.99, 19.795], [1.769, 8.728, 23.307], [1.769, 5.226, 23.3], [7.02, 5.227, 23.308], [4.127, 3.605, 20.104], [2.946, 1.648, 19.645], [4.435, 6.98, 22.203], [2.73, 8.69, 19.563], [3.063, 6.98, 23.673], [8.082, 8.93, 19.654], [8.072, 5.018, 19.667], [6.897, 7.052, 16.493], [7.016, 1.727, 23.305], [1.641, 0.068, 19.674], [8.142, 1.759, 19.577], [0.168, 3.693, 18.12], [0.62, -0.021, 23.733], [2.033, 5.648, 14.86], [3.063, 3.477, 23.671], [9.683, -0.022, 22.205], [0.169, -0.154, 18.155], [5.872, 6.981, 23.733], [5.545, 1.727, 21.915], [3.137, 1.058, 14.886], [9.452, -0.042, 20.031], [9.891, 1.765, 18.332], [5.587, -0.166, 18.412], [3.022, 5.229, 21.717], [1.344, 5.432, 18.069], [5.548, 5.229, 21.918], [4.43, -0.023, 22.205], [0.622, 3.48, 23.731], [9.487, 3.526, 20.052], [8.271, 8.728, 21.722], [7.018, 8.728, 23.305], [9.681, 3.478, 22.206], [8.313, 6.978, 23.679], [5.502, 3.604, 18.51], [0.622, 6.975, 23.732], [2.717, 5.278, 19.589], [10.562, 7.018, 18.392], [3.98, 5.11, 17.974], [6.39, 5.534, 18.692], [1.739, 3.253, 19.382], [6.861, 3.347, 20.093], [8.27, 5.228, 21.723], [0.298, 5.227, 21.911], [5.871, 3.478, 23.73], [6.87, 0.147, 19.984], [4.014, 8.901, 17.804], [4.434, 3.478, 22.201], [5.869, -0.023, 23.732], [3.016, 1.723, 21.718], [3.062, -0.021, 23.681], [6.385, 8.415, 18.714], [8.267, 1.731, 21.721], [1.495, 7.016, 19.976], [5.549, 8.729, 21.912], [7.56, 0.462, 17.673], [1.892, 3.457, 16.483], [1.974, 0.639, 17.22], [5.007, 3.382, 16.537], [9.344, 5.252, 18.149], [9.811, 3.256, 16.233], [3.304, 7.154, 14.153], [10.565, 4.772, 14.786], [3.984, 3.853, 14.374], [2.649, 8.835, 15.122], [8.609, 5.718, 14.377], [3.253, -0.327, 16.198], [1.359, 8.61, 18.006], [7.545, 4.832, 11.297], [4.63, 1.685, 18.508], [5.13, 2.049, 14.96], [7.545, 2.949, 17.836], [10.111, 6.897, 16.278], [1.085, 1.833, 15.242], [8.44, 1.739, 16.468], [3.379, 4.59, 15.922], [7.3, 1.877, 15.072], [4.337, 6.433, 15.883], [8.444, 7.118, 15.502]]}, "run_times": ["melt and quench of 2 cells with the learned potential PET-MAD, 64 runs (168 atoms): 2,389 to 7,216 s each on 4 vCPUs (AMD EPYC, Intel Xeon).", "r²SCAN relaxation, 128 runs (168 atoms): 129 to 948 s each on 16 vCPUs (AMD EPYC, Intel Xeon).", "HSE06 single point, 4 runs (168 atoms): 418 to 875 s each on 16 vCPUs (AMD EPYC, Intel Xeon)."]}